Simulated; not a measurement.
{"formula": "SrAg4Sb2", "space_group": "R-3m", "property": "dilute substitutional solute", "of": {"solute": "Cu"}, "method": {"name": "r²SCAN supercell, relaxed in a fixed cell and corrected for its strain", "program": "dft", "known_error": "In pure non-magnetic metals, plain r²SCAN missed 22 measured heats of solution by 0.13 eV on average and up to 0.5, 32 changes of volume by 0.6 Å³ and up to 3.8, with transition metals' the worst, and 18 bindings with a vacancy by 0.07 eV and up to 0.2, and all three heats at saturation were 0.3 to 0.7 eV too high; no compound was checked."}, "notes": ["One atom of Cu took the place of one of Ag or Sr or Sb in a supercell of 56 atoms that repeats every 9.5 Å, and the atoms were relaxed in the fixed cell. Each of four unlike sites was calculated.", "An element's sites are numbered in the order in which the structure lists them.", "The values leave out spin–orbit coupling."], "values": {"replaces": "Ag", "site": ["Ag", "6c", 0, 0, 0.4359], "heat_of_solution_from_its_element_eV": 0.22, "chemical_potential_of_the_replaced_atom_for_that_heat_from_its_element_eV": 0.0, "heat_of_solution_at_saturation_eV": 0.22, "change_of_volume_Å3_per_solute_atom": -7.5}, "structure": {"cell": {"a": 4.747, "c": 25.348}, "sites": [["Sr", "3a", 0, 0, 0], ["Ag", "6c", 0, 0, 0.1431], ["Ag", "6c", 0, 0, 0.4359], ["Sb", "6c", 0, 0, 0.2548]], "relaxed_in": "r²SCAN", "starting_structure": "a measured one from the Crystallography Open Database"}, "ground_state": {"method": "r²SCAN", "program": "dft", "energy_above_hull_meV_per_atom": 14, "magnetic_order": "none"}, "notes_on_the_results": {"notes": ["Its heat of solution on Ag2 is 0.22 eV, counted from fcc Cu (space group Fm-3m). That is for the growth of the host that favours the solute most, with a chemical potential, counted from the element at 0 K, of 0.00 eV for Ag, in equilibrium with elemental Ag. The heat would be 0.34 eV on Ag1, 0.99 eV on Sr and 1.84 eV on Sb, in the growth that favours each. None of the compounds of Cu that were calculated would form first in that growth, so the heat at saturation is the same. The higher the heat at saturation, the less dissolves.", "With the Cu on Ag2, relaxing moves the nearest atoms: 3 Sb by 0.03 to 0.22 Å inwards; 4 Ag by between 0.25 Å inwards and 0.05 Å outwards. The Cu ends 0.25 Å off the site, and as nearest neighbours has 3 Sb at 2.66 to 2.69 Å and 4 Ag at 2.84 to 3.34 Å. By the cell's stress and the host's bulk modulus, each atom of Cu would shrink the crystal by 7.5 Å³, or 32% of a mean atom's volume. The solute is set against the supercell relaxed without it, which lies 0.04 eV under the undistorted crystal. The Cu has next to no moment.", "On Ag1 the Cu would change the volume by −2.8 Å³, ends 0.60 Å off the site, and has 2 Sb at 2.60 to 2.65 Å and 5 Ag at 2.73 to 2.88 Å. On Sr it would change the volume by −5.8 Å³, ends 1.87 Å off the site, and has 3 Sb at 2.58 to 2.65 Å and 1 Ag at 2.66 Å. On Sb it would change the volume by −8.7 Å³, and has 7 Ag at 2.59 to 2.80 Å.", "No site between the atoms was calculated. Each cell was relaxed again after the Cu had been pushed 0.3 Å off its place, so that no symmetry could hold it. That lowered the cell's energy by 0.03 eV for the lone Cu on Ag2, 0.13 eV for the lone Cu on Ag1 and 1.05 eV for the lone Cu on Sr, and the results above are for those forms. A lower form may still have been missed. Zero-point motion and the entropy of vibrations are left out."]}, "run_times": {"this_property": ["Choice of a supercell: 3 s on 16 vCPUs (AMD EPYC).", "r²SCAN single point, 3 runs (7 atoms, 864 k-points): 22 to 35 s each on 4 vCPUs, summing to 91 s.", "r²SCAN single point, 17 runs (56 atoms): from 38 s (16 k-points, spin-polarised) to 13 min (108 k-points) on 16 vCPUs, summing to 67 min.", "r²SCAN relaxation in a fixed cell, 15 runs (56 atoms, 16 k-points): from 25 s (5 steps) to 7.7 min (9 steps) on 16 vCPUs, summing to 25 min.", "Together these used 25 vCPU-hours.", "Its runs, timed or not, include those on the perfect crystal, but not any shared ones behind its elements' energies and its competing phases."]}}